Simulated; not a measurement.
{"formula": "MgPd14Ag", "space_group": "Amm2", "property": "plasma frequency and Fermi velocity", "method": {"name": "r²SCAN", "program": "The DFT code and BoltzTraP2 26.3.1", "known_error": "In our tests on 28 metals, its plasma frequencies missed the measured ones by 13% in the median and were mostly too high, most of all in the magnets Fe and FeSn, at 1.7 and 2.6 times the measured."}, "notes": ["The sums over the Fermi surface are at 300 K, without spin–orbit coupling. The plasma frequency is Drude's, unscreened. All electrons are taken to have one mean free path λ, which isn't calculated. Correlations that make electrons heavier are left out.", "These are the figures of the magnetic order that is given, and can change much with that order."], "caution": "Some of these results are doubtful; see the notes after them.", "structure": {"cell": {"a": 9.123, "b": 5.538, "c": 9.589}, "sites": [["Mg", "2a", 0, 0, 0], ["Pd", "2b", 0.5, 0, 0.1682], ["Pd", "2b", 0.5, 0, 0.6681], ["Pd", "4c", 0.2482, 0, 0.8341], ["Pd", "4c", 0.2504, 0, 0.3331], ["Pd", "4d", 0, 0.2492, 0.249], ["Pd", "4e", 0.5, 0.2498, 0.9179], ["Pd", "8f", 0.2502, 0.2487, 0.0838], ["Ag", "2a", 0, 0, 0.4992]], "relaxed_in": "r²SCAN", "starting_structure": "a calculated one from the Alexandria database"}, "values": {"plasma_frequency_eV": 4.68, "rms_fermi_velocity_1e5_m_per_s": 3.54, "resistivity_times_mean_free_path_1e-16_ohm_m2": 9.8, "lowest_plasma_frequency_eV": 3.9, "highest_plasma_frequency_eV": 5.2, "resistivity_times_mean_free_path_along_best_axis_1e-16_ohm_m2": 8.11, "resistivity_times_mean_free_path_along_worst_axis_1e-16_ohm_m2": 12.6, "spin_polarisation_of_current_percent": 11}, "ground_state": {"method": "r²SCAN", "program": "dft", "energy_above_hull_meV_per_atom": 27, "magnetic_order": "ferromagnetic", "kind_of_order_is_decided_in_this_method": false}, "notes_on_the_results": {"notes": ["The plasma frequency is 5.20 eV along b, 4.85 along c and 3.90 along a, with a root mean square of 4.68.", "The resistivity times λ is 8.11 × 10⁻¹⁶ Ω m² along b, 9.65 along c and 12.6 along a, with a harmonic mean of 9.80.", "The mean plasma frequency is 3.48 eV for the majority spin and 3.13 eV for the minority spin, which add in squares. In these sums the two spins have 0.18 and 0.83 states per eV and atom, with root-mean-square velocities of 6.21 and 2.61 × 10⁵ m/s. With one relaxation time, the current's spin polarisation is 11%, in favour of the majority spin.", "These figures aren't quite converged: between the two densest k-meshes that were used, the lowest, the middle and the highest plasma frequency differ by 0.10, 0.17 and 0.15 eV, and their root mean square by 3%.", "A check of the slopes at some points suggests that the interpolation makes the plasma frequency about 5% too low.", "The remaining notes are on the crystal's structure and ground state.", "The magnetic order is undecided, since the lowest states are too close to rank with confidence. DFT often gives a metal weak moments that the real one lacks, so this one's may not be real."]}, "run_times": {"this_property": ["r²SCAN single point with band energies, 58 runs (16 atoms, 960 k-points, spin-polarised): from 76 s (bands at 160 k-points) to 11 min (bands at 257 k-points) on 16 vCPUs, summing to 3.6 h.", "BoltzTraP2, band interpolation and Boltzmann transport, 5 runs (16 atoms, 44 bands): from 20 s (72 irreducible k-points) to 77 s (2,712 irreducible k-points) on 4 vCPUs (AMD EPYC), summing to 3.1 min.", "BoltzTraP2, band interpolation and Boltzmann transport (16 atoms, 44 bands, 7,436 irreducible k-points): 4.0 min on 32 vCPUs (Intel Xeon).", "Together these used 59 vCPU-hours."]}}